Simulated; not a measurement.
{"formula": "NbNi6Ge", "space_group": "P-6m2", "property": "electric field gradients and quadrupole couplings", "method": {"name": "r²SCAN", "program": "our DFT code", "known_error": "In our tests on 74 crystals, 83 quadrupole couplings of various elements lay typically 10% from the measured ones, and within 25% four times in five, though small ones can be far off."}, "notes": ["The gradients are for atoms at rest. Vzz is the tensor's principal value of largest size. A coupling is the size of eQVzz/h, for the isotope's tabulated quadrupole moment Q (Stone, IAEA, INDC(NDS)-0833, 2021). A site's number counts its element's sites in the structure's order."], "caution": "Some of these results are doubtful; see the notes after them.", "structure": {"cell": {"a": 5.069, "c": 4.15}, "sites": [["Nb", "1a", 0, 0, 0], ["Ni", "3j", 0.5011, 0.4989, 0], ["Ni", "3k", 0.828, 0.172, 0.5], ["Ge", "1d", "1/3", "2/3", 0.5]], "relaxed_in": "r²SCAN", "starting_structure": "a calculated one from the Alexandria database"}, "values": {"sites": {"Nb": {"Vzz_1e21_V_per_m2": -3.68, "asymmetry": 0.0, "Vzz_axis": "along c", "isotope": "93Nb", "quadrupole_coupling_size_MHz": 28.5, "highest_NQR_line_MHz": 4.75}, "Ni1": {"Vzz_1e21_V_per_m2": 5.77, "asymmetry": 0.19, "isotope": "61Ni", "quadrupole_coupling_size_MHz": 22.6, "highest_NQR_line_MHz": 11.4}, "Ni2": {"Vzz_1e21_V_per_m2": 1.83, "asymmetry": 0.74, "isotope": "61Ni", "quadrupole_coupling_size_MHz": 7.16, "highest_NQR_line_MHz": 3.89}, "Ge": {"Vzz_1e21_V_per_m2": -0.95, "asymmetry": 0.0, "isotope": "73Ge", "quadrupole_coupling_size_MHz": 4.5, "highest_NQR_line_MHz": 0.749}}}, "ground_state": {"method": "r²SCAN", "program": "our DFT code", "energy_above_hull_meV_per_atom": 88, "magnetic_order": "none"}, "notes_on_the_results": {"notes": ["By Löwdin's projections, Nb's d orbitals hold 4.42 electrons, and dxy + dx²−y² − (dxz + dyz)/2 − dz² is −0.05, with z along the axis of Vzz. These counts move charge from anions to cations, so they compare only between sites with like neighbours, and to about 0.03 electron. A positive imbalance makes Vzz more positive, but uneven p orbitals, which aren't counted, often outweigh it.", "The gradient at Ni1 and Ni2 is less sure than the known error says. In our repeats of gradients over 0.3 × 10²¹ V/m² that passed our other checks, our DFT code's and VASP's sizes differed by over a quarter at 17 of 48 sites of Ni and 12 of 44 of Ir, against 4% of all others.", "At Ni1, Ni2 and Ge, a coarser mesh of k-points may change the gradient by up to a quarter, or by 0.04 × 10²¹ V/m² where it is small."]}, "run_times": {"this_property": ["Our DFT code, r²SCAN single point with electric field gradients (8 atoms, 5,120 k-points): 21 s on 16 vCPUs (AMD EPYC).", "Our DFT code, r²SCAN single point with electric field gradients (8 atoms, 2,535 k-points): 74 s on 4 vCPUs (Intel Xeon).", "Our DFT code, r²SCAN single point (8 atoms, 1,200 k-points): 55 s on 4 vCPUs (Intel Xeon).", "Together these used 14 vCPU-minutes."]}}